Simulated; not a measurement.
{"what": "The least recoil energy that knocks Cl off a surface, as in sputtering and in the ion step of plasma atomic layer etching", "surface": "bare Cu(110), then modified (added Cl: 12 in the cell, or 16.7 per nm²)", "kick": "It's given to the Cl atom, along the outward normal.", "series": "Other records change the material, its ending, the modifier, its coverage, the kicked atoms or the angle.", "method": "Born–Oppenheimer molecular dynamics in plane-wave PAW DFT, with r²SCAN in VASP, a cutoff of 400 eV and no dipole correction. It has a shifted 2×2 mesh, Gaussian smearing of 0.2 eV, whose free energy it follows, and the PAW files Cl and Cu.", "search": "The kicked atoms are given one common velocity, and the rest start still, at 0 K. Velocity Verlet moves them on VASP's forces, with no thermostat and a time step that keeps each move under about 0.1 Å. As bonds stretch, the electrons are solved again from spin-polarised starts, and a lower state is taken. A trial near the threshold then goes back to about where that state became the lower. The energy that it still gains is added to the outward motion of the kicked atoms and their ligands. A trial ends once the leading atom has turned back, or has come clear, with whatever it carries, by 2.5 Å more than the covalent radii's sum and at least 4 Å, or by 0.8 Å less once it's over the whole slab and pulled by under 0.2 eV/Å. One that does neither in 1.6 ps or 700 steps, or that nears the slab's next image, counts as not leaving. One that is clear counts as leaving if it has energy to spare. That is its kinetic energy along the normal, less the binding that remains and the numerical drift of the total energy, of which a hot molecule, or one with atoms that weren't kicked, is charged only its rise's share. The binding comes from the slab and the fragment calculated apart, each neutral and as it stands. Kicks are tried until one that takes it off and one that doesn't lie within 6%. That assumes that a stronger kick never does less, which can fail where the atom runs into others or can take them with it. Where that seemed likely, a weaker kick was tried too.", "limits": "This is one site and one direction, and counts only the first flight. What leaves is taken to be neutral, and the electrons stay in their lowest state that was found. Their total spin is free to change, which a real flight may be too quick for, and would then cost more. There are no vibrations, which would spread the threshold, and no spin–orbit coupling, which would lower it for a heavy open-shell atom. It isn't the ion energy at which sputtering begins, since an ion passes on only part of its energy, and that has to be turned outwards.", "check_against_measurements": "Three thresholds in r²SCAN were checked against electron-beam damage. A threshold's largest part is the energy to free an atom, which was checked by 24 elements' cohesive energies, without zero-point or spin–orbit terms. In r²SCAN those are a mean of 0.36 eV (6%) off, and the differences between elements 0.51 eV (25%), of which 94% have the right sign. The three thresholds meet the marks that were set beforehand, but those differences miss theirs, of 20%, so a comparison between elemental solids is rough. Its bonds to other elements weren't checked.", "slab": "Cu₆₄Cl₁₂, over 72 Å². The slab was cut from the bulk crystal, with 8 atomic layers. The lowest 3 are held at the bulk's places. The modified layer is the lowest, in r²SCAN+rVV10 in our DFT code, of those that learned potentials proposed after 12,608 trial structures. A plasma leaves a layer that is less ordered, and often thicker. Its lattice is r²SCAN+rVV10's, from our DFT code. Its free atoms were relaxed in r²SCAN in VASP, to a largest force of 0.04 eV/Å.", "threshold_in_r²SCAN": {"eV": 5.57, "between_eV": [5.56, 5.866], "found": "where the spare energy vanishes, by interpolation", "the_Cl_leaves_just_above_it_as": "Cl", "ratio_to_the_frozen_removal_energy": 1.24}, "doubts": ["Some of these results are doubtful; see the notes after them."], "the_kicked_atoms": {"about": "In r²SCAN, before the kick. Bonds are judged by distance, up to 1.25 times the covalent radii's sum, but none is counted between a compound's cations, and only one for an H on a non-metal. Bader's charges scatter by about 0.1 e between like atoms.", "kicked_mass_Da": 35.5, "depth_of_the_Cl_under_the_highest_atom_Å": 2.61, "bonds_to_the_rest_Å": {"Cl–Cu": [2.17, 2.17]}, "in_the_way": "Going straight, a kicked Cl would pass 1.92 Å from Cu 69. They're 2.17 Å apart at rest, and their covalent radii sum to 2.34. So it probably has to squeeze past, and the threshold may not be a measure of its bonds alone.", "Bader_charges_e": {"the_kicked_Cl": -0.51, "mean_of_the_atoms_that_hold_it": {"Cu": 0.62}}}, "frozen_removal_energy": {"about": "The energy to take the kicked atoms far away with every atom frozen, theirs and the slab's, as single points on the r²SCAN structure. The slab and the free atoms are each neutral, and each the lowest that a few starting spins led to. The other methods start from r²SCAN's electronic states, and only rVV10 has long-range dispersion. Nothing relaxes, so it's more than a desorption energy.", "eV": {"r²SCAN": 4.48, "r²SCAN+rVV10": 4.66, "PBEsol": 4.71, "RPBE": 3.82}, "the_methods": "agree that it costs energy", "spread_eV": 0.89, "spread_%_of_r²SCAN's": 19.8, "moments_in_r²SCAN_μB": {"free Cl": 1, "the slab that is left": 0.07}}, "trials_in_r²SCAN": [{"kick_eV": 5.56, "outcome": "Cl comes clear, but would fall back", "after_fs": 143, "steps_calculated": 63, "highest_rise_Å": 5.15, "kinetic_energy_along_the_normal_eV": 0.86, "binding_that_remains_eV": 0.87, "spare_eV": -0.02, "gained_by_changes_of_spin_state_eV": 0.04, "drift_of_the_total_energy_%_of_the_kick": 0.2}, {"kick_eV": 5.866, "outcome": "Cl leaves", "after_fs": 151, "steps_calculated": 65, "highest_rise_Å": 5.62, "kinetic_energy_along_the_normal_eV": 1.1, "binding_that_remains_eV": 0.71, "spare_eV": 0.43, "gained_by_changes_of_spin_state_eV": 0.05, "drift_of_the_total_energy_%_of_the_kick": -0.8}, {"kick_eV": 6.571, "outcome": "Cl leaves", "after_fs": 107, "steps_calculated": 55, "highest_rise_Å": 4.83, "kinetic_energy_along_the_normal_eV": 2.07, "binding_that_remains_eV": 0.68, "spare_eV": 1.41, "drift_of_the_total_energy_%_of_the_kick": -0.4}], "the_slowest_flight_that_left": {"about": "In r²SCAN, after the kick of 5.866 eV. The rise, the kinetic energy and the pull are along the normal, for the centre of mass of the kicked atoms with any ligands that hung on them, less any that have broken away. Their moment is that within the PAW spheres, which hold only part of it.", "columns": ["fs", "rise_Å", "kinetic_energy_eV", "the_cell's_potential_energy_eV", "pull_back_eV_per_Å", "moment_μB"], "rows": [[9.37, 0.52, 5.37, 0.45, 1.49, 0.0], [19.5, 1.05, 4.81, 0.56, 0.5, 0.0], [29.69, 1.57, 4.56, 0.59, 0.71, 0.0], [40.27, 2.08, 4.02, 1.33, 1.36, 0.0], [49.9, 2.51, 3.4, 2.08, 1.47, 0.0], [62.9, 3.04, 2.67, 2.84, 1.27, 0.0], [77.76, 3.57, 2.09, 3.36, 0.94, 0.0], [91.66, 4.02, 1.71, 3.66, 0.69, 0.0], [110.13, 4.55, 1.42, 3.86, 0.45, 0.35], [130.1, 5.09, 1.23, 3.96, 0.31, 0.41], [147.74, 5.53, 1.12, 3.95, 0.2, 0.41]], "hardest_pull_eV_per_Å": 1.49, "at_a_rise_of_Å": 0.52, "as_Cl_comes_clear": {"angle_from_the_normal_deg": 8, "kinetic_energy_of_its_sideways_motion_eV": 0.02, "kinetic_energy_of_the_slab_eV": 0.77, "largest_move_of_an_atom_of_the_slab_Å": 0.86}}, "least_energy_of_a_particle_that_could_give_the_kick": {"about": "By the kinematics of one elastic head-on collision, from the r²SCAN threshold. They hold only for one direct hit from behind the atom, as by an electron that has crossed a thin foil, and aren't thresholds for a plasma's ions.", "an_ion_eV": {"He": 15.3, "Ne": 6.03, "Ar": 5.59, "Kr": 6.67, "Xe": 8.32}, "an_electron_keV": 83.3}, "tests_of_the_method": {"The frozen removal energy in r²SCAN on a Γ-centred 3×5 mesh": {"eV": 4.47, "difference_eV": -0.01, "difference_%": -0.1}}, "structure": {"about": "In Å, with atoms counted from 0.", "cell": [[10.07, 0.0, 0.0], [0.0, 7.121, 0.0], [0.0, 0.0, 28.4]], "symbols": ["Cu", "Cu", "Cu", "Cu", "Cu", "Cu", "Cu", "Cu", "Cu", "Cu", "Cu", "Cu", "Cu", "Cu", "Cu", "Cu", "Cu", "Cu", "Cu", "Cu", "Cu", "Cu", "Cu", "Cu", "Cu", "Cu", "Cu", "Cu", "Cu", "Cu", "Cu", "Cu", "Cu", "Cu", "Cu", "Cu", "Cu", "Cu", "Cu", "Cu", "Cu", "Cu", "Cu", "Cu", "Cl", "Cl", "Cl", "Cl", "Cl", "Cl", "Cu", "Cu", "Cu", "Cu", "Cu", "Cu", "Cu", "Cu", "Cu", "Cu", "Cu", "Cu", "Cu", "Cu", "Cu", "Cu", "Cu", "Cu", "Cu", "Cu", "Cl", "Cl", "Cl", "Cl", "Cl", "Cl"], "positions": [[1.259, 1.78, 2.0], [1.259, 5.34, 2.0], [3.776, 1.78, 2.0], [3.776, 5.34, 2.0], [6.294, 1.78, 2.0], [6.294, 5.34, 2.0], [8.811, 1.78, 2.0], [8.811, 5.34, 2.0], [2.518, 3.56, 3.259], [2.518, 0.0, 3.259], [5.035, 3.56, 3.259], [5.035, 0.0, 3.259], [7.552, 3.56, 3.259], [7.552, 0.0, 3.259], [0.0, 3.56, 3.259], [0.0, 0.0, 3.259], [3.776, 5.34, 4.518], [3.776, 1.78, 4.518], [6.294, 5.34, 4.518], [6.294, 1.78, 4.518], [8.811, 5.34, 4.518], [8.811, 1.78, 4.518], [1.259, 5.34, 4.518], [1.259, 1.78, 4.518], [5.024, 0.0, 5.817], [7.562, 0.0, 5.813], [0.003, 0.0, 5.802], [2.518, 0.0, 5.807], [6.295, 1.78, 7.053], [8.822, 1.78, 7.105], [1.263, 1.78, 7.078], [3.77, 1.78, 7.12], [7.555, 3.56, 8.325], [0.008, 3.56, 8.374], [2.518, 3.56, 8.387], [5.033, 3.56, 8.33], [8.767, 5.341, 9.609], [1.264, 5.34, 9.661], [3.827, 5.34, 9.641], [1.258, 12.465, 12.469], [0.025, 0.0, 10.937], [2.493, 0.0, 10.946], [-0.951, 14.241, 14.996], [7.555, 12.052, 15.046], [1.28, 17.801, 14.026], [9.045, 15.98, 16.649], [3.694, -1.772, 12.017], [6.914, 14.242, 14.379], [-1.202, 12.446, 11.971], [6.293, 7.12, 10.243], [5.024, 3.56, 5.817], [7.562, 3.56, 5.812], [0.003, 3.56, 5.802], [2.518, 3.56, 5.808], [6.295, 5.341, 7.053], [8.822, 5.341, 7.105], [1.263, 5.341, 7.078], [3.77, 5.341, 7.12], [7.555, 7.121, 8.326], [0.009, 7.121, 8.376], [2.519, 7.121, 8.387], [5.034, 7.121, 8.332], [8.767, 8.9, 9.609], [1.264, 8.901, 9.661], [3.827, 8.901, 9.641], [1.258, 16.017, 12.469], [0.029, 3.56, 10.932], [2.497, 3.56, 10.947], [-0.369, 17.802, 15.513], [7.554, 16.431, 15.047], [1.089, 21.361, 14.028], [9.046, 19.623, 16.649], [3.694, 1.772, 12.017], [6.211, 17.802, 14.039], [-1.202, 16.036, 11.971], [6.288, 10.679, 10.236]], "held_atoms": [0, 1, 2, 3, 4, 5, 6, 7, 8, 9, 10, 11, 12, 13, 14, 15, 16, 17, 18, 19, 20, 21, 22, 23], "kicked_atoms": [73], "direction_of_the_kick": [0, 0, 1], "moves_of_over_0.2_Å_by_the_end_of_the_trial_at_5.866_eV": {"Cu 42": [0.16, 0.0, 0.17], "Cu 43": [-0.03, 0.49, 0.7], "Cl 45": [0.33, -0.02, 0.1], "Cu 69": [-0.03, -0.49, 0.7], "Cl 71": [0.33, 0.03, 0.1], "Cl 73": [-0.54, 0.0, 5.62]}}, "notes_on_the_results": {"doubts": ["At 5.56 eV much binding remained where the trajectory stopped, 0.87 eV (16% of the kick). That usually means that the fragment still shares charge with the slab, which r²SCAN exaggerates. Any further loss to the slab is neglected."]}, "run_times": ["r²SCAN relaxation in VASP (76 atoms): 2,418 s on 32 vCPUs (Intel Xeon).", "single point in VASP (r²SCAN), 7 runs (75 to 76 atoms): 342 to 1,532 s each on 32 vCPUs (AMD EPYC).", "single points of a free atom or molecule in VASP, in several spin states (r²SCAN) (1 atoms): 31 s on 16 vCPUs (AMD EPYC).", "a leg of a r²SCAN trajectory in VASP, 10 runs (76 atoms): 1,171 to 11,087 s each on 32 vCPUs (AMD EPYC, Intel Xeon).", "single points in VASP (r²SCAN, r²SCAN+rVV10, PBEsol, RPBE), 2 runs (75 to 76 atoms): 365 to 642 s each on 32 vCPUs (AMD EPYC).", "single points of a free atom or molecule in VASP, in several spin states (r²SCAN, r²SCAN+rVV10, PBEsol, RPBE) (1 atoms): 41 s on 16 vCPUs (AMD EPYC).", "r²SCAN single point in VASP, with Bader's charges by critic2 (76 atoms): 437 s on 32 vCPUs (AMD EPYC)."]}